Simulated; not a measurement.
{"formula": "Bi2Si2O7", "space_group": "C2/m", "property": "point defect", "of": {"defect": "Pb on Bi's site"}, "method": {"name": "DD-RSH-CAM supercell at one k-point, with the atoms held where r²SCAN left them after a search in PBEsol, and corrected for its size", "program": "VASP 6.6.1, with our DFT code for the band gap and the permittivities, and pydefect 0.10.1 for the correction", "known_error": "Four deep acceptors' levels were 0.4 to 1.2 eV deeper than measured."}, "notes": ["Charges from +1 to −1 were calculated, in a supercell of 88 atoms whose images lie 10.8 Å apart. There, at one mean-value k-point, away from Γ, VASP relaxed nine defect structures with PBEsol, and then, with r²SCAN, the best at each charge that the defect held. A relaxation stops, often at its first step in the second functional, once it is predicted to gain under 4 meV more in the first or 8 meV in the second, and that gain is counted. One that runs out of steps may have up to 50 meV left. The size correction (after Kumagai and Oba) uses a static permittivity of 11 to 26 by axis.", "VASP then ran DD-RSH-CAM on four of the defect's structures and on the perfect cell, with the atoms held. Those are the states that were stable in r²SCAN or might become so, and the hybrid hasn't tested any other charge. The valence-band top is the perfect cell's highest level, moved by r²SCAN's step from its k-point to the true top, and the gap of 4.5 eV is DD-RSH-CAM's by our DFT code. These values leave out spin–orbit coupling, which narrows the ground state's gap by 0.46 eV. DD-RSH-CAM's share of exact exchange falls from 100% at short range to 25% at long range, which is the inverse of the crystal's electronic permittivity, and is half way between at 0.4 Å.", "Spin–orbit coupling is left out, and could move a level in the 6p shell of Pb by half an eV or more, though hardly one in its 6s shell.", "Only the nearest neighbours are listed, so longer bonds may be left out.", "In our tests on nine oxides of Zn, Cd or main-group metals, DD-RSH-CAM's gap was always wider than the measured one, by 0.7 eV on average. So this gap may be too wide, and levels may lie nearer one edge or both than is given.", "The remaining notes are on the crystal's structure and ground state.", "With spin–orbit coupling a gap in r²SCAN is usually too narrow, so it needn't be nearer the real one than the gap without."], "structure": {"cell": {"a": 7.093, "b": 9.271, "c": 4.714, "beta": 99.98}, "sites": [["Bi", "4g", 0, 0.306, 0], ["Si", "4i", 0.2185, 0, 0.4285], ["O", "2c", 0, 0, 0.5], ["O", "4i", 0.3692, 0, 0.7355], ["O", "8j", 0.2503, 0.1455, 0.251]], "relaxed_in": "r²SCAN", "starting_structure": "a calculated one, made by putting other elements into a structure from the Materials Project or the Crystallography Open Database and relaxing it with the learned potential PET-OMat"}, "values": {"host_band_gap_eV": 4.51, "stable_charges": [1, -1], "transition_levels": [{"charges": "+1/-1", "above_valence_band_eV": 1.5, "below_conduction_band_eV": 3.01}]}, "ground_state": {"method": "r²SCAN", "program": "our DFT code", "energy_above_hull_meV_per_atom": 53, "magnetic_order": "none"}, "notes_on_the_results": {"notes": ["As the Fermi level rises through the gap, the defect's charge goes from +1 to −1. (+1/−1) lies 1.50 eV above the valence-band top and 3.01 eV below the conduction-band bottom. It takes more than one electron at once (negative U), and there the charge 0 lies 0.29 eV higher.", "Counting from the valence-band top, the study from r²SCAN's energies, in HSE06's gap of 3.5 eV, has (+1/0) at 0.84 eV; (0/−1) at 0.95 eV. That puts (+1/0) 2.64 eV and (0/−1) 2.53 eV below HSE06's conduction-band bottom. That study's energy at a charge of 0 isn't plain r²SCAN's, whose self-interaction tends to spread a carrier. The trapped hole's energy is taken from its orbital, as calculated in the same structure without that carrier.", "At a charge of −1, it has 6 O at 2.46 to 2.55 Å, where Bi had 6 O at 2.29 to 2.46 Å. At a charge of +1, it has 6 O at 2.20 to 2.23 Å, where Bi had 6 O at 2.29 to 2.46 Å.", "With self-interaction taken out, the study in r²SCAN traps a hole 0.95 eV from the valence-band top, at a charge of 0. Methods can differ by half an eV or more on such a carrier, even on one structure.", "The remaining notes are on the crystal's structure and ground state.", "Without spin–orbit coupling, a wide gap in r²SCAN of an oxide of Bi is typically within about 10% of the measured edge of absorption."]}, "run_times": {"this_property": ["Our DFT code, r²SCAN DFPT permittivity and Born charges with their ground state (11 atoms, 96 k-points, further k-points of its own for the field's response): 9 s on 16 vCPUs (AMD EPYC).", "Our DFT code, RPA@r²SCAN dielectric matrix at one q-point with its ground state (11 atoms, 3 k-points, 637 empty bands, 150 eV screening cutoff): 7 s on 16 vCPUs (AMD EPYC).", "Our DFT code, DD-RSH-CAM single point (11 atoms, 75 k-points): 38 s on 16 vCPUs (Intel Xeon).", "Our DFT code, DD-RSH-CAM's screened stand-in single point with band energies (11 atoms, 75 k-points, bands at 2 k-points): 64 s on 16 vCPUs (AMD EPYC).", "Our DFT code, r²SCAN single point (11 atoms, 75 k-points): 6 s on 4 vCPUs (Intel Xeon 6975P-C).", "Our DFT code, HSE06 single point with band energies (11 atoms, 75 k-points, bands at 2 k-points): 27 s on 16 vCPUs (AMD EPYC).", "Our DFT code, r²SCAN single point with band energies (11 atoms, 128 k-points, bands at 4 k-points): 7 s on 4 vCPUs (Intel Xeon 6975P-C).", "Our DFT code, r²SCAN DFPT Γ-point phonons, permittivity and Born charges with their ground state (11 atoms, 96 k-points, further k-points of its own for the field's response): 25 s on 16 vCPUs (AMD EPYC).", "pydefect, finite-size charge corrections, 17 runs: 2 to 4 s each on 4 vCPUs, summing to 42 s.", "Its runs, timed or not, include those on the perfect crystal, and the semilocal search for the defect's structures."]}}